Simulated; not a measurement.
{"formula": "MgTe", "space_group": "F-43m", "property": "Seebeck coefficient against doping and temperature", "of": {"carriers": "holes"}, "method": {"name": "Boltzmann equation at a constant relaxation time, on r²SCAN's bands with spin–orbit coupling and without rVV10", "program": "The DFT code and BoltzTraP2 26.3.1"}, "notes": ["BoltzTraP2 interpolated the bands from 99 k-points that symmetry leaves distinct, and misses further points near the edges by about 1 meV.", "Each mass is that of one parabolic band with as many holes and the same conductivity or Seebeck coefficient.", "While one sign of carrier conducts, the coefficient depends on how the relaxation time changes with energy, and not on its length. The second set of values has scattering in proportion to the density of states, which in doped crystals missed measurements by more, nearly always falling short, and sometimes had the wrong sign.", "Doping only moves the Fermi level in the static crystal's bands, which is crude at 10²¹ per cm³. Phonon drag and polarons are left out, and whether the crystal can be so doped or so heated isn't calculated.", "The remaining notes are on the crystal's structure and ground state.", "The gap in r²SCAN+rVV10 is typically 20 to 30% too narrow, by our tests.", "With spin–orbit coupling a gap in r²SCAN+rVV10 is usually too narrow, so it needn't be nearer the real one than the gap without."], "caution": "Some of these results are doubtful; see the notes after them.", "structure": {"cell": {"a": 6.441}, "sites": [["Mg", "4a", 0, 0, 0], ["Te", "4c", 0.25, 0.25, 0.25]], "relaxed_in": "r²SCAN+rVV10", "starting_structure": "a calculated one from the Open Quantum Materials Database"}, "values": {"net_doping_per_cm3": [1e+18, 1e+19, 1e+20, 1e+21], "seebeck_coefficient_microvolt_per_K": {"300 K": [553, 356, 172, 55], "600 K": [651, 453, 260, 106], "900 K": [713, 515, 320, 150]}, "seebeck_coefficient_with_scattering_by_density_of_states_microvolt_per_K": {"300 K": [497, 301, 125, 25], "600 K": [589, 392, 201, 55], "900 K": [644, 446, 252, 86]}, "conductivity_over_relaxation_time_1e18_per_ohm_m_s": {"300 K": [0.029, 0.28, 2.8, 24], "600 K": [0.026, 0.26, 2.6, 23], "900 K": [0.025, 0.25, 2.4, 22]}, "fermi_level_below_the_valence_band_top_eV": {"300 K": [-0.1, -0.04, 0.03, 0.2], "600 K": [-0.26, -0.14, -0.01, 0.19], "900 K": [-0.44, -0.26, -0.08, 0.16]}, "conductivity_mass_in_electron_masses": {"300 K": [0.99, 0.99, 1.0, 1.2], "600 K": [1.1, 1.1, 1.1, 1.2], "900 K": [1.1, 1.1, 1.2, 1.3]}, "seebeck_mass_in_electron_masses": {"300 K": [1.6, 1.6, 1.6, 1.9], "600 K": [1.7, 1.7, 1.7, 1.9], "900 K": [1.8, 1.8, 1.9, 2.0]}, "highest_power_factor_over_relaxation_time_1e10_W_per_m_K2_s": {"300 K": 8.5, "600 K": 26, "900 K": 50}, "doping_at_that_power_factor_per_cm3": {"300 K": 2e+20, "600 K": 1e+21, "900 K": 1e+21}, "seebeck_coefficient_at_that_power_factor_microvolt_per_K": {"300 K": 128, "600 K": 106, "900 K": 150}, "gap_of_these_bands_eV": 2.9}, "ground_state": {"method": "r²SCAN+rVV10", "program": "dft", "energy_above_hull_meV_per_atom": 0, "magnetic_order": "none"}, "notes_on_the_results": {"notes": ["The bands have a gap of 2.90 eV, against a gap of 3.16 eV without spin–orbit coupling.", "Within 0.3 eV of their top, the valence bands have maxima at Γ (one valley, shared by 2 bands).", "The highest power factor is sought among the dopings of 10¹⁷ to 10²¹ per cm³ that give the coefficient the carriers' own sign, and leave the Fermi level within 0.5 eV of the gap. At 600 and 900 K it is still rising at one of those limits."], "on_the_method": {"known_error": "In our only tests with gaps over 1 eV in r²SCAN, on three oxides and TiCoSb, whose gaps reach 2.2 eV, it fell short of all 14 measured coefficients, typically by a third."}}, "run_times": {"this_property": ["r²SCAN single point, 2 runs (2 atoms): 3 s (5×5×5 k-mesh) and 4 s (8×8×8 k-mesh) on 4 vCPUs (Intel Xeon).", "r²SCAN single point with band energies, 2 runs (2 atoms, 5×5×5 k-mesh): 3 s (bands at 11 k-points) and 4 s (bands at 47 k-points) on 4 vCPUs.", "r²SCAN+SOC single point with band energies, 4 runs (2 atoms, 5×5×5 k-mesh): from 4 s (bands at 29 k-points) to 8 s (bands at 75 k-points) on 4 vCPUs, summing to 20 s.", "BoltzTraP2, band interpolation and Boltzmann transport (2 atoms, 10 bands, 99 irreducible k-points): 14 s on 4 vCPUs (AMD EPYC).", "BoltzTraP2, band interpolation and search for valleys (2 atoms, 10 bands, 99 irreducible k-points): 9 s on 4 vCPUs (Intel Xeon).", "Together these used 3.8 vCPU-minutes."]}}